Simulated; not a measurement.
{"formula": "SrMgAu2Ge", "space_group": "Imm2", "property": "orbital make-up of the electronic states", "method": {"name": "r²SCAN, with Löwdin's projections of the states", "program": "our DFT code", "known_error": "In our tests on 61 crystals, our DFT code and VASP agreed within 0.05 eV on a centre and 1 point on a share nine times in ten, but another choice of orbitals often changes a share by 10 to 60% of itself, and typically moves a centre by 0.1 eV, or by 0.3 for an early metal's d and 0.7 for a metal's p."}, "notes": ["Our DFT code projects the states on free atoms' orbitals, made orthogonal by Löwdin's method, and our own script averages over energy, so counts and shares are approximate.", "A shell's centre is the mean energy of the middle 80% of its filled states, over all its element's atoms, and its marks are the means around their 10% and 90% points. Its count includes its share of the bonds, so a formally empty shell has one too.", "Energies are from the Fermi level, and states are counted down to −12 eV, or −17 for Ge 4s and Ge 4p. A shell may have gaps between its marks, so its centre is a mean and needn't be a level. Weight in a distant band can pull a mark far out, and the centre too.", "Densities of states are of both spins, and are converged to about 5%, except beside narrow peaks and in dips. Those at the Fermi level are averaged over about 0.1 eV, so beside a steep edge they take in its tail.", "The rest of the states lies in shells that aren't named, such as most elements' outer s, or in no orbital, as between the atoms. Most metals' empty p shells aren't projected on, so their neighbours' counts and shares take in part of that weight.", "The empty d shell of Sr is projected on for the shares, and not for the counts.", "The d shell of Sr is wide enough to take in part of the neighbours' states, so its weight at the Fermi level can be too high.", "These states are calculated without spin–orbit coupling, which would split Au 5d."], "structure": {"cell": {"a": 4.161, "b": 4.473, "c": 11.928}, "sites": [["Sr", "2a", 0, 0, 0], ["Mg", "2b", 0, 0.5, 0.2517], ["Au", "2a", 0, 0, 0.6017], ["Au", "2b", 0, 0.5, 0.7572], ["Ge", "2a", 0, 0, 0.3863]], "relaxed_in": "r²SCAN", "starting_structure": "a calculated one from the Alexandria database"}, "values": {"filled_shells": {"Au 5d": {"electrons_per_atom": 9.8, "centre_eV": -4.79, "lower_mark_eV": -5.7, "upper_mark_eV": -3.4}, "Ge 4s": {"electrons_per_atom": 1.7, "centre_eV": -8.53, "lower_mark_eV": -9.9, "upper_mark_eV": -2.5}, "Ge 4p": {"electrons_per_atom": 3.7, "centre_eV": -2.62, "lower_mark_eV": -5.8, "upper_mark_eV": -0.4}}, "states_at_the_fermi_level_per_eV_per_atom": 0.45, "mean_states_per_eV_per_atom_in_ranges_from_the_fermi_level": {"−1.5 to 0 eV": 0.44, "−0.3 to 0 eV": 0.46, "0 to 0.3 eV": 0.43, "0 to 1.5 eV": 0.32}, "shares_at_the_fermi_level_percent": {"Ge 4p": 32, "Sr 4d": 26, "Au 5d": 9, "Ge 4s": 2, "the rest": 32}, "states_at_the_fermi_level_per_eV_per_atom_of_its_element": {"Sr 4d": 0.58, "Au 5d": 0.1, "Ge 4s": 0.036, "Ge 4p": 0.71}}, "ground_state": {"method": "r²SCAN", "program": "our DFT code", "energy_above_hull_meV_per_atom": 87, "magnetic_order": "none"}, "notes_on_the_results": {"notes": ["Within 1.5 eV of the Fermi level the density of states, per eV and atom and averaged over about 0.1 eV, is highest (0.50) at −1.35 eV. It stays above half of that from −1.93 to +0.93 eV, which reaches beyond those 1.5 eV. Within 1.5 eV of the Fermi level it is lowest (0.20) at +1.35 eV."]}, "run_times": {"this_property": ["Our DFT code, r²SCAN single point with density of states, 2 runs (5 atoms, 9×9×9 k-mesh, 17×17×17 k-mesh for the density of states): 29 to 43 s each on 16 vCPUs (AMD EPYC).", "Of these, the runs added for the analysis of the shells (methods run: r²SCAN) used 7.7 vCPU-minutes.", "Of these, the runs added for the analysis of the Fermi level (methods run: r²SCAN) used 11 vCPU-minutes.", "A calculation may also rest on runs that weren't added for it."]}}